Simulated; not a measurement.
{"formula": "Nb3Co8Al", "space_group": "P3m1", "property": "Bader charges", "method": {"name": "r²SCAN, with Bader's analysis of the density", "program": "our DFT code", "known_error": "In our tests on over 100 crystals, our DFT code's and VASP's mean charges of an element differed by 0.01 e in the median, and by about 0.3 e at most, in perchlorates, where our DFT code's match a calculation with all the electrons."}, "notes": ["Sites are numbered by element in the order of the structure's list, and are given only where an element's atoms differ by 0.05 e or more.", "A Bader charge is not an oxidation state: in a salt it's usually smaller, and in an alloy it also counts how the atoms share the space.", "Our own script averages the atoms' charges, and gives any maximum of the density on a bond between two like atoms of a non-metal or metalloid to those atoms.", "Electrons between the atoms, as in an electride, count as an atom's unless the density has a maximum there.", "The remaining notes are on the crystal's structure and ground state.", "r²SCAN puts the magnetic metals Cr, Fe and Co too low in energy beside many of their compounds, so one that has been made can seem unstable, most of all where that element is among its competing phases.", "r²SCAN can give a metal moments that are too large, or that the real one lacks, and can choose the wrong order."], "values": {"mean_charges_e": {"Nb": 0.94, "Co": -0.49, "Al": 1.12}, "charges_of_unlike_sites_e": {"Nb1": 0.98, "Nb2": 0.92, "Nb3": 0.91, "Co1": -0.43, "Co2": -0.58, "Co3": -0.49, "Co4": -0.49}, "mean_basin_volumes_Å3": {"Nb": 14.2, "Co": 12.6, "Al": 9.7}}, "structure": {"cell": {"a": 4.763, "c": 7.803}, "sites": [["Nb", "1a", 0, 0, 0], ["Nb", "1a", 0, 0, 0.3756], ["Nb", "1b", "1/3", "2/3", 0.5012], ["Co", "1c", "2/3", "1/3", 0.4352], ["Co", "1c", "2/3", "1/3", 0.9352], ["Co", "3d", 0.4963, 0.5037, 0.184], ["Co", "3d", 0.8363, 0.1637, 0.6891], ["Al", "1b", "1/3", "2/3", 0.878]], "relaxed_in": "r²SCAN", "starting_structure": "a guess, made by putting other elements into another crystal's structure, and relaxing or resizing it with learned potentials"}, "ground_state": {"method": "r²SCAN", "program": "our DFT code", "energy_above_hull_meV_per_atom": 81, "magnetic_order": "ferromagnetic"}, "run_times": {"this_property": ["Our DFT code, r²SCAN single point with Bader charges (12 atoms, 864 k-points, spin-polarised): 64 s on 16 vCPUs (AMD EPYC)."]}}